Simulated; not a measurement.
{"formula": "Sr4ScTi3O12", "space_group": "Im-3m", "property": "plasma frequency and Fermi velocity", "method": {"name": "r²SCAN", "program": "The DFT code and BoltzTraP2 26.3.1", "known_error": "In our tests on 28 metals, its plasma frequencies missed the measured ones by 13% in the median and were mostly too high, most of all in the magnets Fe and FeSn, at 1.7 and 2.6 times the measured."}, "notes": ["BoltzTraP2 interpolated the bands from 104 irreducible k-points. The sums over the Fermi surface are at 300 K, without spin–orbit coupling. The plasma frequency is Drude's, unscreened. All electrons are taken to have one mean free path λ, which isn't calculated. Correlations that make electrons heavier are left out.", "These are the figures of the magnetic order that is given, and can change much with that order.", "The remaining notes are on the crystal's structure and ground state.", "Without a U, r²SCAN can turn an insulating oxide or halide with moments into a metal.", "r²SCAN can give a metal moments that are too large, or that the real one lacks, and can choose the wrong order."], "caution": "The crystal's structure or ground state is in some doubt; see the notes after the results.", "structure": {"cell": {"a": 7.911}, "sites": [["Sr", "8c", 0.25, 0.25, 0.25], ["Sc", "2a", 0, 0, 0], ["Ti", "6b", 0, 0.5, 0.5], ["O", "12d", 0.25, 0, 0.5], ["O", "12e", 0.2595, 0, 0]], "relaxed_in": "r²SCAN", "starting_structure": "a calculated one from the Alexandria database"}, "values": {"plasma_frequency_eV": 1.63, "rms_fermi_velocity_1e5_m_per_s": 2.16, "resistivity_times_mean_free_path_1e-16_ohm_m2": 41.9, "spin_polarisation_of_current_percent": -94}, "ground_state": {"method": "r²SCAN", "program": "dft", "energy_above_hull_meV_per_atom": 31, "magnetic_order": "ferromagnetic", "kind_of_order_is_decided_in_this_method": false}, "notes_on_the_results": {"notes": ["The mean plasma frequency is 0.28 eV for the majority spin and 1.61 eV for the minority spin, which add in squares. In these sums the two spins have 0.04 and 0.23 states per eV and atom, with root-mean-square velocities of 0.91 and 2.33 × 10⁵ m/s. With one relaxation time, the current's spin polarisation is 94%, in favour of the minority spin.", "The remaining notes are on the crystal's structure and ground state.", "The magnetic order is undecided, since the lowest states are too close to rank with confidence.", "The ground state's Fermi level lies about 0.3 eV below a gap of about 2.6 eV, with 1 hole between them for every 20 atoms. A functional without exact exchange, or a high symmetry, can spread out a carrier that the real crystal traps."]}, "run_times": {"this_property": ["r²SCAN single point with band energies, 5 runs (20 atoms, 8×8×8 k-mesh, spin-polarised): from 11 s (bands at 20 k-points) to 58 s (bands at 320 k-points) on 16 vCPUs (AMD EPYC), summing to 2.6 min.", "BoltzTraP2, band interpolation and Boltzmann transport, 3 runs (20 atoms): from 4 s (13 bands, 104 irreducible k-points) to 5 s (13 bands, 47 irreducible k-points) on 4 vCPUs (AMD EPYC), summing to 14 s.", "Together these used 43 vCPU-minutes."]}}